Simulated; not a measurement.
{"formula": "Y2Co3Al", "space_group": "P6_3/mmc", "property": "magnetic ground state among collinear orders", "method": {"name": "r²SCAN", "program": "dft", "known_error": "On metals of V to Ni other than oxides and halides in our tests, it told rightly whether a magnet has a net moment or is an antiferromagnet in 82 of 96, made strong magnets' net moments 14% too large on average, and gave moments to 13 of 22 that have no magnetic order. Its competing phases and elements may have used any of our builds. Put on one zero, their energies agreed within 0.13 meV per atom in nine of ten, but about one magnetic run in fifty ended in another state."}, "notes": ["The moments are spins alone, and a site's is that within a sphere whose radius is about 0.4 of its atom's shortest bond.", "Moments that are too large can reverse the polarisation's sign, as they do in iron.", "r²SCAN puts the magnetic metals Cr, Fe and Co too low in energy beside many of their compounds, so one that has been made can seem unstable, most of all where that element is among its competing phases.", "In our tests r²SCAN made most magnetic metals' net moments too large, a few by over half. A weak moment can be several times too large, and even a large one may not be real."], "caution": "Some of these results are doubtful; see the notes after them.", "values": {"magnetic_order": "ferromagnetic", "kind_of_order_is_decided_in_this_method": true, "net_moment_μB_per_formula_unit": 3.93, "magnetisation_T": 0.46, "site_moments_μB": {"Y": -0.21, "Co": 1.73}, "spin_polarisation_at_fermi_level_percent": -57, "list_of_orders": [{"order": "parallel spins", "energy_meV_per_magnetic_atom": 0}, {"order": "spins opposed in none of the Co–Co pairs at 2.50 Å, none at 2.68 Å and half at 4.59 Å", "energy_meV_per_magnetic_atom": 5.2}, {"order": "spins opposed in none of the Co–Co pairs at 2.50 Å, none at 2.68 Å and all at 4.59 Å", "energy_meV_per_magnetic_atom": 13.6}, {"order": "spins opposed in none of the Co–Co pairs at 2.50 Å, 2/3 at 2.68 Å and 2/3 at 4.59 Å", "energy_meV_per_magnetic_atom": 82}]}, "structure": {"cell": {"a": 5.183, "c": 8.644}, "sites": [["Y", "4f", "1/3", "2/3", 0.0694], ["Co", "6h", 0.8277, 0.6554, 0.25], ["Al", "2a", 0, 0, 0]], "relaxed_in": "r²SCAN", "starting_structure": "a calculated one from the Alexandria database"}, "ground_state": {"method": "r²SCAN", "program": "dft", "energy_above_hull_meV_per_atom": 37}, "notes_on_the_results": {"notes": ["By their coarse meshes of k-points, the list's energies can be several meV off.", "The polarisation is averaged over about 0.1 eV, and is negative since it favours the minority spin.", "This is the lowest state found from 16 collinear starts. The list's distances and energies, per Co, are from rougher runs with fewer k-points, on the structure relaxed from parallel spins. With the full k-points, and relaxed only where that promised a gain, the best other state lies 5.5 meV per Co higher. The list leaves out further states, from +87 up."]}}